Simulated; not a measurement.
{"formula": "SiC", "space_group": "R3m", "property": "spontaneous polarisation and its reversal", "method": {"name": "r²SCAN, with a search for a non-polar structure from which the Berry phase could be followed, at 0 K", "program": "The DFT code, with our own scripts for that search", "known_error": "In our tests on eight crystals a second program repeated the reference's energy within about 4 meV per atom, but those references all had sound paths to their crystals, and lay less than 200 meV per atom above them."}, "notes": ["The reference was relaxed with its symmetry held, and is given with its own axes, origin and order of sites.", "The search went on to far references, which take a large shear, or a shift of over 1.2 Å for some atom or 0.56 Å as a root mean square.", "Of five far references that were found, DFT was given only the two that a learned potential, PET-OMat, chose after relaxing each itself. No value here is the potential's.", "References were sought only in the crystal's primitive cell. An antipolar order that needs a larger cell wasn't tried, and could lie far lower, even below the crystal.", "The remaining notes are on the crystal's structure and ground state.", "The gap in r²SCAN is typically 20 to 30% too narrow, by our tests."], "caution": "Some of these results are doubtful; see the notes after them.", "values": {"spontaneous_polarisation_μC_per_cm2": null, "switching_barrier_upper_bound_meV_per_atom": null, "polar_well_depth_upper_bound_meV_per_atom": null, "ideal_switching_field_upper_bound_MV_per_cm": null, "reference_energy_above_the_crystal_meV_per_atom": 605, "reference_structure": {"space_group": "C2/m", "cell": {"a": 5.422, "b": 3.206, "c": 29.702, "beta": 94.78}, "sites": [["Si", "2a", 0, 0, 0], ["Si", "4i", 0.1819, 0, 0.1771], ["Si", "4i", 0.2655, 0, 0.3555], ["Si", "4i", 0.3491, 0, 0.5338], ["Si", "4i", 0.4327, 0, 0.7121], ["Si", "4i", 0.4842, 0, 0.1095], ["C", "2b", 0, 0.5, 0], ["C", "4i", 0.1458, 0, 0.105], ["C", "4i", 0.229, 0, 0.2834], ["C", "4i", 0.3126, 0, 0.4618], ["C", "4i", 0.3962, 0, 0.6401], ["C", "4i", 0.4799, 0, 0.8185]]}}, "structure": {"cell": {"a": 3.078, "c": 83.093}, "sites": [["Si", "3a", 0, 0, 0], ["Si", "3a", 0, 0, 0.0606], ["Si", "3a", 0, 0, 0.1213], ["Si", "3a", 0, 0, 0.2424], ["Si", "3a", 0, 0, 0.3031], ["Si", "3a", 0, 0, 0.4243], ["Si", "3a", 0, 0, 0.5152], ["Si", "3a", 0, 0, 0.6061], ["Si", "3a", 0, 0, 0.697], ["Si", "3a", 0, 0, 0.8182], ["Si", "3a", 0, 0, 0.8788], ["C", "3a", 0, 0, 0.0227], ["C", "3a", 0, 0, 0.0833], ["C", "3a", 0, 0, 0.144], ["C", "3a", 0, 0, 0.2652], ["C", "3a", 0, 0, 0.3258], ["C", "3a", 0, 0, 0.4471], ["C", "3a", 0, 0, 0.538], ["C", "3a", 0, 0, 0.6289], ["C", "3a", 0, 0, 0.7198], ["C", "3a", 0, 0, 0.8409], ["C", "3a", 0, 0, 0.9016]], "relaxed_in": "r²SCAN", "starting_structure": "a calculated one from the Materials Project"}, "ground_state": {"method": "r²SCAN", "program": "dft", "energy_above_hull_meV_per_atom": 0, "magnetic_order": "none"}, "notes_on_the_results": {"notes": ["No polarisation or barrier is given. The reference is a non-polar structure halfway to the reversed crystal, but it has no gap, or one under 0.15 eV, in r²SCAN (whose gaps are usually too narrow). Each atom is taken straight to a nearby place of its kind in the reversed copy, so routes on which a group turns far, and most on which layers slide, aren't tried.", "The reference lies so high that it says little of how firmly the crystal is polar, and no depth is given for the polar well.", "A far one, in space group P-1, lies 328 meV per atom above the crystal. It gives no polarisation, since it has no gap, or one under 0.15 eV, in r²SCAN (whose gaps are usually too narrow).", "A far one, in space group P-1, lies 330 meV per atom above the crystal. It gives no polarisation, since it has no gap, or one under 0.15 eV, in r²SCAN (whose gaps are usually too narrow)."]}, "run_times": {"this_property": ["r²SCAN relaxation, 12 runs (22 atoms): from 14 s (200 k-points, 5 steps) to 34 s (168 k-points, 7 steps) on 16 vCPUs (AMD EPYC), summing to 5.1 min.", "r²SCAN single point, 3 runs (22 atoms): from 10 s (400 k-points) to 22 s (416 k-points) on 16 vCPUs (AMD EPYC), summing to 49 s.", "The learned potential PET-OMat, screening of polarisation-switching paths (22 atoms, 5 paths): 33 s on 4 vCPUs (AMD EPYC).", "Together these used 97 vCPU-minutes."]}}